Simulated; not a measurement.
{"formula": "LiGeSe2", "space_group": "P-1", "property": "point defect", "of": {"defect": "Br on Se's site", "site": ["Se", "2i", 0.2605, 0.6643, 0.0712]}, "method": {"name": "r²SCAN supercell at one k-point, searched from several starting structures in PBEsol, corrected for its size, and set against HSE06's band edges", "program": "VASP 6.6.1, with our DFT code for the band edges and the permittivity, and pydefect 0.10.1 for the correction"}, "notes": ["Only the nearest neighbours are listed, so longer bonds may be left out.", "The remaining notes are on the crystal's structure and ground state.", "The gap in r²SCAN is typically 20 to 30% too narrow, by our tests."], "caution": "Some of these results are doubtful; see the notes after them.", "values": {"host_band_gap_eV": 2.06, "stable_charges": [1, -1], "further_charges_may_be_stable": true, "transition_levels": [{"charges": "+1/-1", "above_valence_band_eV": 1.37, "below_conduction_band_eV": 0.69}], "formation_energy_with_fermi_level_at_valence_band_top_eV": {"+1": -0.35, "-1": 2.39}, "formation_energy_with_fermi_level_in_mid_gap_eV": 0.68, "growth_for_these_energies": {"favours_the_defect": "most", "chemical_potentials_from_elements_at_0_K_eV": {"Br": -1.47, "Se": -0.48}, "in_equilibrium_with": ["elemental Ge", "solid GeSe₂ from the Materials Project", "solid LiBr from the Materials Project"]}}, "structure": {"cell": {"a": 6.873, "b": 8.739, "c": 10.722, "alpha": 74.21, "beta": 76.09, "gamma": 68.93}, "sites": [["Li", "1a", 0, 0, 0], ["Li", "1f", 0.5, 0, 0.5], ["Li", "2i", 0.0093, 0.3525, 0.6913], ["Li", "2i", 0.4697, 0.3136, 0.176], ["Ge", "2i", 0.0405, 0.0275, 0.2948], ["Ge", "2i", 0.0521, 0.742, 0.5962], ["Ge", "2i", 0.0674, 0.616, 0.947], ["Se", "2i", 0.231, 0.3289, 0.4197], ["Se", "2i", 0.2391, 0.1417, 0.0957], ["Se", "2i", 0.2438, 0.0181, 0.7482], ["Se", "2i", 0.2605, 0.6643, 0.0712], ["Se", "2i", 0.2735, 0.5305, 0.7441], ["Se", "2i", 0.2945, 0.7849, 0.3965]], "relaxed_in": "r²SCAN", "starting_structure": "a measured one from the Crystallography Open Database"}, "ground_state": {"method": "r²SCAN", "program": "our DFT code", "energy_above_hull_meV_per_atom": 0, "magnetic_order": "none"}, "notes_on_the_results": {"notes": ["Charges from +1 to −1 were calculated, in a supercell of 72 atoms whose images lie 11.8 Å apart. There, at one mean-value k-point, away from Γ, VASP relaxed 13 defect structures with PBEsol, and then, with r²SCAN, the best at each charge that the defect held. A relaxation stops, often at its first step in the second functional, once it is predicted to gain under 4 meV more in the first or 8 meV in the second, and that gain is counted. One that runs out of steps may have up to 50 meV left. The size correction (after Kumagai and Oba) uses a static permittivity of 11 to 22 by axis. Of three sites it is on the one that is lowest at a charge of +1, by 0.03 and 0.84 eV in PBEsol. Its other charges were started only there, and on another site its levels may differ. Of the six sites that Se has, only three were calculated.", "Aligned by the mean electrostatic potential, HSE06's valence-band top lies 0.30 eV below r²SCAN's, and its conduction-band bottom 0.20 eV above r²SCAN's, whose gap is 1.56 eV with the supercell's settings. Unless it is said below, a deep level stays put while those edges move, so its depth changes by that edge's shift.", "The level (+1/−1) takes more than one electron at once, but there the charge 0 lies 0.01 eV higher with its electron self-trapped (and its self-interaction taken out), so near that a negative U isn't shown.", "At a charge of +1, it has 1 Ge at 2.42 Å, where Se had 1 Ge at 2.30 Å and 1 Li at 2.77 Å (of which 1 Li is now 2.97 Å away). At a charge of −1, it has 3 Li at 2.65 to 3.05 Å and 1 Ge at 2.99 Å, where Se had 1 Ge at 2.30 Å and 3 Li at 2.77 to 2.85 Å, and lies 0.8 Å off the site, and one Se atom has moved 0.7 Å away from the defect's site.", "The following capture's numbers are only for information, and aren't settled, since one of its two states is never stable. At a charge of 0 the defect can capture a hole from the valence-band top, which frees 1.38 eV. The atoms then move, by 6.3 amu^½ Å in mass-weighted distance, and give 0.79 eV to phonons, so the emission peaks at 0.59 eV. Of that relaxation, 0.14 eV is the correction for the cell's size, mostly for the ions' polarisation beyond it. The motion and its forces are only those within the cell. By the forces that set off that motion, the phonons' mean energy is 17 meV, and so the Huang–Rhys factor is 47. That makes the band 0.27 eV wide at half its height in the cold, and 0.48 eV at 300 K. The two states' parabolas cross 0.11 eV up, which is the classical barrier to capture without light. Any error in HSE06's gap passes into these energies. This capture is at the level (+1/0), 1.38 eV above the valence-band top and 0.68 eV below the conduction-band bottom. That isn't among the levels above, since the state at a charge of 0 misses being stable by 0.01 eV where it comes nearest. In that state the electron traps itself. 27% of its orbital is on one Ge, with 17% on one Br, 31% in all on three Se and 6% on another Ge nearby. The first Ge's 2 bonds to Se, of 2.39 Å, lengthen by between 0.08 and 0.13 Å, its bond to Br, of 2.42 Å, lengthens by 0.24 Å, and its bond to Ge, of 2.43 Å, lengthens by 0.03 Å. The Ge moves 0.25 Å relative to those neighbours.", "With the Fermi level at the valence-band top, the formation energy is 1.02 eV at a charge of 0. By these runs that charge is never stable.", "Br₂ is taken as no richer than at 1000 K and 1 bar, and all else is at 0 K. With the Fermi level less than 0.35 eV above the valence-band top its energy is below zero, so it would form until it had pushed the Fermi level back."], "on_the_method": {"known_error": "Twenty donors' levels were 0.15 eV from measured ones on average, but the seven deeper than 0.1 eV were 0.4 off and the worst 1.4; formation energies were 0.5 eV off for Schottky and Frenkel pairs, nearly all in halides, and a like calculation of neutral oxygen vacancies was 0.8 eV off."}}, "run_times": {"this_property": ["Our DFT code, r²SCAN single point (24 atoms, 18 k-points): 18 s on 4 vCPUs (AMD EPYC).", "Our DFT code, HSE06 single point with band energies (24 atoms, 18 k-points, bands at 4 k-points): 3.5 min on 32 vCPUs (AMD EPYC).", "Our DFT code, r²SCAN single point with band energies (24 atoms, 48 k-points, bands at 4 k-points): 17 s on 16 vCPUs (AMD EPYC).", "Our DFT code, r²SCAN DFPT Γ-point phonons, permittivity and Born charges with their ground state (24 atoms, 30 k-points, further k-points of its own for the field's response): 5.2 min on 16 vCPUs (AMD EPYC).", "Our DFT code, r²SCAN DFPT Γ-point phonons with their ground state (24 atoms, 120 k-points): 8.8 min on 16 vCPUs (AMD EPYC).", "pydefect, finite-size charge corrections, 27 runs: 2 to 4 s each on 4 vCPUs (AMD EPYC), summing to 82 s.", "Its runs, timed or not, include those on the perfect crystal, and any on an element, but not those behind its hull of competing phases."]}}